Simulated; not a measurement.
{"formula": "HgBeS2", "space_group": "I-42d", "property": "Bader charges", "method": {"name": "r²SCAN, with Bader's analysis of the density", "program": "our DFT code", "known_error": "In our tests on over 100 crystals, our DFT code's and VASP's mean charges of an element differed by 0.01 e in the median, and by about 0.3 e at most, in perchlorates, where our DFT code's match a calculation with all the electrons."}, "notes": ["A Bader charge is not an oxidation state: in a salt it's usually smaller, and in an alloy it also counts how the atoms share the space.", "Our own script averages the atoms' charges, and gives any maximum of the density on a bond between two like atoms of a non-metal or metalloid to those atoms.", "The values leave out spin–orbit coupling.", "The remaining notes are on the crystal's structure and ground state.", "The gap in r²SCAN is typically 20 to 30% too narrow, by our tests."], "structure": {"cell": {"a": 5.481, "c": 10.228}, "sites": [["Hg", "4a", 0, 0, 0], ["Be", "4b", 0, 0, 0.5], ["S", "8d", 0.3182, 0.25, 0.125]], "relaxed_in": "r²SCAN", "starting_structure": "a calculated one from the Alexandria database"}, "values": {"mean_charges_e": {"Hg": 0.6, "Be": 1.68, "S": -1.14}, "mean_basin_volumes_Å3": {"Hg": 22.9, "Be": 2.0, "S": 25.9}}, "ground_state": {"method": "r²SCAN", "program": "our DFT code", "energy_above_hull_meV_per_atom": 45, "magnetic_order": "none"}, "run_times": {"this_property": ["Our DFT code, r²SCAN single point with Bader charges (8 atoms, 245 k-points): 11 s on 4 vCPUs (AMD EPYC)."]}}